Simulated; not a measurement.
{"formula": "Cs2Cu2ZrS4", "space_group": "C222", "property": "electric field gradients and quadrupole couplings", "method": {"name": "r²SCAN+rVV10", "program": "dft", "known_error": "In our tests on 74 crystals, 83 quadrupole couplings of various elements lay typically 10% from the measured ones, and within 25% four times in five, though small ones can be far off."}, "notes": ["The gradients are for atoms at rest. Vzz is the tensor's principal value of largest size. A coupling is the size of eQVzz/h, for the isotope's tabulated quadrupole moment Q (Stone, IAEA, INDC(NDS)-0833, 2021). A site's number counts its element's sites in the structure's order.", "The remaining notes are on the crystal's structure and ground state.", "r²SCAN+rVV10 puts Cu's and Ag's filled d levels too high, so such a compound's gap is typically 0.6 to 1.1 eV too narrow, and can close."], "values": {"sites": {"Cs": {"Vzz_1e21_V_per_m2": -5.32, "asymmetry": 0.02, "isotope": "133Cs", "quadrupole_coupling_size_MHz": 0.441, "highest_NQR_line_MHz": 0.095}, "Cu1": {"Vzz_1e21_V_per_m2": 1.64, "asymmetry": 0.15, "Vzz_axis": "along b", "isotope": "63Cu", "quadrupole_coupling_size_MHz": 8.75, "highest_NQR_line_MHz": 4.39}, "Cu2": {"Vzz_1e21_V_per_m2": 1.67, "asymmetry": 0.17, "Vzz_axis": "along b", "isotope": "63Cu", "quadrupole_coupling_size_MHz": 8.86, "highest_NQR_line_MHz": 4.45}, "Zr": {"Vzz_1e21_V_per_m2": 6.35, "asymmetry": 0.04, "isotope": "91Zr", "quadrupole_coupling_size_MHz": 27.0, "highest_NQR_line_MHz": 8.11}, "S": {"Vzz_1e21_V_per_m2": 6.11, "asymmetry": 0.62, "isotope": "33S", "quadrupole_coupling_size_MHz": 10.3, "highest_NQR_line_MHz": 5.45}}}, "structure": {"cell": {"a": 5.738, "b": 13.876, "c": 5.742}, "sites": [["Cs", "4k", 0.25, 0.25, 0.2625], ["Cu", "2a", 0, 0, 0], ["Cu", "2c", 0.5, 0, 0.5], ["Zr", "2b", 0, 0.5, 0], ["S", "8l", 0.2512, 0.4078, 0.7501]], "relaxed_in": "r²SCAN+rVV10", "starting_structure": "a calculated one, made by putting other elements into a structure from the Materials Project or the Crystallography Open Database and relaxing it with the learned potential PET-OMat"}, "ground_state": {"method": "r²SCAN+rVV10", "program": "dft", "energy_above_hull_meV_per_atom": 44, "magnetic_order": "none"}, "notes_on_the_results": {"notes": ["By Löwdin's projections, Cu1's d orbitals hold 9.76 electrons, and dxy + dx²−y² − (dxz + dyz)/2 − dz² is −0.02, with z along the axis of Vzz; Cu2's d orbitals hold 9.76 electrons, and dxy + dx²−y² − (dxz + dyz)/2 − dz² is −0.02, with z along the axis of Vzz. These counts move charge from anions to cations, so they compare only between sites with like neighbours, and to about 0.03 electron. A positive imbalance makes Vzz more positive, but uneven p orbitals, which aren't counted, often outweigh it."]}, "run_times": {"this_property": ["r²SCAN+rVV10 single point with electric field gradients (9 atoms, 160 k-points): 36 s on 4 vCPUs (Intel Xeon).", "r²SCAN+rVV10 single point (9 atoms, 160 k-points): 44 s on 4 vCPUs (Intel Xeon).", "Together these used 5.3 vCPU-minutes."]}}